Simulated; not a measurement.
{"formula": "YZnPO", "space_group": "R-3m", "property": "point defect", "of": {"defect": "Y vacancy"}, "method": {"name": "r²SCAN supercell at one k-point, searched from several starting structures in PBEsol, corrected for its size, and set against HSE06's band edges", "program": "VASP 6.6.1, with our DFT code for the band edges and the permittivity, and pydefect 0.10.1 for the correction", "known_error": "This sort of defect wasn't checked systematically, but donors' levels deeper than 0.1 eV were 0.4 eV from measured ones on average, and anion vacancies' 0.6 eV; formation energies were 0.5 eV off for Schottky and Frenkel pairs, nearly all in halides, and a like calculation of neutral oxygen vacancies was 0.8 eV off."}, "notes": ["Charges from +1 to −3 were calculated, in a supercell of 56 atoms whose images lie 10.3 Å apart. There, at one mean-value k-point, away from Γ, VASP relaxed 28 defect structures with PBEsol, and then, with r²SCAN, the best at each charge that the defect held. A relaxation stops, often at its first step in the second functional, once it is predicted to gain under 4 meV more in the first or 8 meV in the second, and that gain is counted. One that runs out of steps may have up to 50 meV left. The size correction (after Kumagai and Oba) uses a static permittivity of 16 to 21 by axis.", "At a charge of −1 or above, the vacancy's holes can bond the anions around it in many ways. So further starting structures brought those anions together, or moved one towards the empty site. The most promising new structures, if any, were also relaxed in r²SCAN, and count where it finds them clearly lower. A still lower one isn't ruled out.", "The remaining notes are on the crystal's structure and ground state.", "The gap in r²SCAN is typically 20 to 30% too narrow, by our tests."], "caution": "Some of these results are doubtful; see the notes after them.", "values": {"host_band_gap_eV": 2.04, "stable_charges": [0, -1, -2, -3], "transition_levels": [{"charges": "0/-1", "above_valence_band_eV": 0.02, "below_conduction_band_eV": 2.02, "kind": "shallow acceptor"}, {"charges": "-1/-2", "above_valence_band_eV": 0.09, "below_conduction_band_eV": 1.95, "kind": "shallow acceptor"}, {"charges": "-2/-3", "above_valence_band_eV": 0.21, "below_conduction_band_eV": 1.83, "kind": "shallow acceptor"}], "formation_energy_with_fermi_level_at_valence_band_top_eV": {"+1": 4.67, "0": 3.94, "-1": 3.97, "-2": 4.06, "-3": 4.27}, "formation_energy_with_fermi_level_in_mid_gap_eV": 1.2, "growth_for_these_energies": {"favours_the_defect": "most", "chemical_potentials_from_elements_at_0_K_eV": {"Y": -3.88}, "in_equilibrium_with": ["solid ZnP₂ from the Materials Project", "solid Zn₃P₂ from the Materials Project", "solid YPO₄ from the Materials Project"]}, "opposite_growth": {"chemical_potentials_from_elements_at_0_K_eV": {"Y": -2.76}, "in_equilibrium_with": ["solid Y₂O₃ from the Materials Project", "solid YP from the Materials Project", "solid YZn₁₂ from the Materials Project"], "adds_to_formation_energy_eV": 1.12}}, "structure": {"cell": {"a": 3.875, "c": 30.299}, "sites": [["Y", "6c", 0, 0, 0.1203], ["Zn", "6c", 0, 0, 0.3037], ["P", "6c", 0, 0, 0.3877], ["O", "6c", 0, 0, 0.1945]], "relaxed_in": "r²SCAN", "starting_structure": "a calculated one from the Materials Project"}, "ground_state": {"method": "r²SCAN", "program": "our DFT code", "energy_above_hull_meV_per_atom": 0, "magnetic_order": "none"}, "notes_on_the_results": {"notes": ["Aligned by the mean electrostatic potential, HSE06's valence-band top lies 0.29 eV below r²SCAN's, and its conduction-band bottom 0.18 eV above r²SCAN's, whose gap is 1.57 eV with the supercell's settings. Unless it is said below, a deep level stays put while those edges move, so its depth changes by that edge's shift.", "The level (0/−1) is shallow: no deeper state of its hole was found by a search that began in PBEsol, and a hydrogen-like model with a calculated band mass of 0.53 free-electron masses binds it by roughly 0.023 eV. The level (−1/−2) is shallow: no deeper state of its hole was found by a search that began in PBEsol, and a hydrogen-like model with a calculated band mass of 0.53 free-electron masses binds it by roughly 0.094 eV. The level (−2/−3) is shallow: no deeper state of its hole was found by a search that began in PBEsol, and a hydrogen-like model with a calculated band mass of 0.53 free-electron masses binds it by roughly 0.21 eV. No positive state was found to be stable in the gap (though the crossing (+1/−3) lies only 0.10 eV inside the valence band).", "At a charge of −3, its 4 nearest O (at first 2.25 to 2.31 Å away) move by 0.1 to 0.4 Å outwards.", "At a charge of +1 it or the atoms near it can rearrange, but the best such structure that was found misses being stable by 0.73 eV where it comes nearest: one P atom nearby moves 2.3 Å towards the site, and then has 1 O at 1.70 Å and 1 P at 2.26 Å.", "O₂ is taken as no richer than at 1000 K and 1 bar, and all else is at 0 K. With the Fermi level less than 0.62 eV below the conduction-band bottom its energy is below zero, so it would form until it had pushed the Fermi level back.", "The size correction reaches 1.7 eV, so the energy at a charge of −3 is less sure. Only the nearest neighbours are listed, so longer bonds may be left out.", "The remaining notes are on the crystal's structure and ground state.", "Learned potentials relaxed some other structures of this formula and put them higher, and DFT didn't calculate them, so one may still be lower."]}, "run_times": {"this_property": ["Our DFT code, r²SCAN single point (8 atoms, 100 k-points): 6 s on 4 vCPUs (AMD EPYC).", "Our DFT code, HSE06 single point with band energies (8 atoms, 100 k-points, bands at 2 k-points): 32 s on 16 vCPUs (AMD EPYC).", "Our DFT code, r²SCAN single point with band energies (8 atoms, 169 k-points, bands at 4 k-points): 7 s on 4 vCPUs (AMD EPYC).", "Our DFT code, r²SCAN DFPT Γ-point phonons, permittivity and Born charges with their ground state (8 atoms, 121 k-points, further k-points of its own for the field's response): 25 s on 16 vCPUs (AMD EPYC).", "pydefect, finite-size charge corrections, 30 runs: 2 to 3 s each on 4 vCPUs (AMD EPYC), summing to 75 s.", "Its runs, timed or not, include those on the perfect crystal, and any on an element, but not those behind its hull of competing phases."]}}